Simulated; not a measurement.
{"formula": "CH2N5Rb", "space_group": "Pnma", "property": "effective masses", "method": {"name": "r²SCAN+rVV10 without spin–orbit coupling or phonons, as the bare bands' conductivity masses, averaged over each edge's carriers at 300 K", "program": "The DFT code and BoltzTraP2 26.3.1"}, "notes": ["A carrier's mass is the harmonic mean over directions.", "The distance to the next band is the least at one k-point, among the states within 0.1 eV of the edge.", "A density-of-states mass gives the effective density of states at 300 K, and can lie under the conductivity mass where a band isn't parabolic.", "Coordinates of k are in the reciprocal axes of the conventional cell.", "The remaining notes are on the crystal's structure and ground state.", "The gap in r²SCAN+rVV10 is typically 20 to 30% too narrow, by our tests."], "caution": "Some of these results are doubtful; see the notes after them.", "structure": {"cell": {"a": 7.227, "b": 6.769, "c": 8.946}, "sites": [["Rb", "4c", 0.0171, 0.25, 0.2005], ["C", "4c", 0.2178, 0.25, 0.7397], ["N", "4c", 0.2353, 0.25, 0.8923], ["N", "8d", 0.1842, 0.1539, 0.5155], ["N", "8d", 0.2051, 0.0859, 0.6563], ["H", "8d", 0.205, 0.6239, 0.4311]], "relaxed_in": "r²SCAN+rVV10", "starting_structure": "a calculated one from the Materials Project"}, "values": {"electron_mass_mₑ": 9.4, "electron_masses_by_direction_mₑ": {"along a": 6.0, "along b": 11, "along c": 17}, "electron_density_of_states_mass_mₑ": 15, "effective_density_of_conduction_states_at_300_K_per_cm3": 1.5e+21, "conduction_bottom_at": "near k = (0, 0.4, 0.42)", "distance_to_the_next_conduction_band_eV": 0.0, "hole_mass_mₑ": 13, "hole_masses_by_direction_mₑ": {"along a": 8.5, "along c": 15, "along b": 18}, "hole_density_of_states_mass_mₑ": 10, "effective_density_of_valence_states_at_300_K_per_cm3": 8.3e+20, "valence_top_at": "Γ", "distance_to_the_next_valence_band_eV": 0.0}, "ground_state": {"method": "r²SCAN+rVV10", "program": "dft", "energy_above_hull_meV_per_atom": 85, "magnetic_order": "none"}, "notes_on_the_results": {"on_the_method": {"known_error": "We have no test on bands as narrow as its electrons' and holes', whose masses depend strongly on the functional, and whose real carriers often hop as small polarons."}}, "run_times": {"this_property": ["r²SCAN+rVV10 single point with band energies, 5 runs (36 atoms, 24 k-points): from 9 s (bands at 30 k-points) to 42 s (bands at 320 k-points) on 16 vCPUs (Intel Xeon), summing to 2.2 min.", "r²SCAN+rVV10 single point with band energies (36 atoms, 24 k-points, bands at 1 k-point): 16 s on 4 vCPUs (Intel Xeon).", "BoltzTraP2, band interpolation and Boltzmann transport (36 atoms, 8 bands, 396 irreducible k-points): 4 s on 4 vCPUs (AMD EPYC).", "Together these used 37 vCPU-minutes."]}}